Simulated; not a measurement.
{"formula": "PdCd", "space_group": "P4/mmm", "property": "Bader charges", "method": {"name": "r²SCAN, with Bader's analysis of the density", "program": "our DFT code", "known_error": "In our tests on over 100 crystals, our DFT code's and VASP's mean charges of an element differed by 0.01 e in the median, and by about 0.3 e at most, in perchlorates, where our DFT code's match a calculation with all the electrons."}, "notes": ["A Bader charge is not an oxidation state: in a salt it's usually smaller, and in an alloy it also counts how the atoms share the space.", "Our own script averages the atoms' charges, and gives any maximum of the density on a bond between two like atoms of a non-metal or metalloid to those atoms.", "Electrons between the atoms, as in an electride, count as an atom's unless the density has a maximum there."], "structure": {"cell": {"a": 3.031, "c": 3.679}, "sites": [["Pd", "1a", 0, 0, 0], ["Cd", "1d", 0.5, 0.5, 0.5]], "relaxed_in": "r²SCAN", "starting_structure": "a measured one from the Crystallography Open Database"}, "values": {"mean_charges_e": {"Pd": -0.4, "Cd": 0.4}, "mean_basin_volumes_Å3": {"Pd": 18.0, "Cd": 15.8}}, "ground_state": {"method": "r²SCAN", "program": "our DFT code", "energy_above_hull_meV_per_atom": 0, "magnetic_order": "none"}, "run_times": {"this_property": ["Our DFT code, r²SCAN single point with Bader charges (2 atoms, 6,084 k-points): 9 s on 4 vCPUs (AMD EPYC)."]}}